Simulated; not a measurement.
{"formula": "W2MoMnB4", "space_group": "Pmm2", "property": "optical response and colour of a metal", "method": {"name": "r²SCAN", "program": "dft", "known_error": "In our tests on 21 metals, its reflectance near 633 nm missed the measured one by 4 percentage points in the median, but by 19 to 28 in copper, TiN and AuAl₂, and in an earlier test by 38 in VN."}, "notes": ["The spectrum is that of independent particles, without local fields or spin–orbit coupling. The free electrons' damping isn't calculated, but taken as 0.1 eV. The transitions between bands are smeared by 0.1 eV, and their lifetimes, which would smooth peaks and dips, are left out.", "A reflectance is a flat surface's at normal incidence, and the colour is that of its mirror reflection in daylight. They and ε are means over polarisations. The film is free-standing and has that mean ε, and the sunlight is AM1.5G. The sphere is far smaller than the wavelength, and a value for a range is a mean over photon energy.", "These are the figures of the magnetic order that is given, and can change much with that order. The plasma energy and colour can be far off if the moments are false.", "The lowest plasmon is taken as the first energy at which ε₁ rises through zero with an ε₂ under 2, or under 5 if that zero is sharp.", "The remaining notes are on the crystal's structure and ground state.", "r²SCAN can give a metal moments that are too large, or that the real one lacks, and can choose the wrong order."], "values": {"unscreened_plasma_energy_of_free_electrons_eV": 4.84, "least_unscreened_plasma_energy_over_polarisations_eV": 4.34, "polarisation_of_plasmon_and_onset": "along a", "lowest_plasmon_eV": null, "interband_onset_eV": null, "reflectance_percent": {"450 nm": 52, "550 nm": 55, "633 nm": 57, "650 nm": 57}, "permittivity_at_633_nm": {"ε1": -0.95, "ε2": 24}, "interband_ε2": {"0.5 eV": 65, "0.75 eV": 52, "1 eV": 46, "1.25 eV": 35, "1.5 eV": 30, "2 eV": 23, "3 eV": 14, "5 eV": 14}, "plasmonic_quality_−ε1/ε2_at_633_nm": 0.04, "colour_CIELAB": {"L*": 79, "a*": 0, "b*": 3, "C*": 3}, "sunlight_absorbed_by_an_opaque_piece_percent": 39, "daylight_through_a_10_nm_film_percent": 20, "width_of_hyperbolic_range_eV": 0.0, "absorption_of_a_small_sphere_in_water_um2_per_um3": {"400 to 700 nm": 14, "700 to 1350 nm": 4.4}, "mean_interband_ε2_from_800_to_2500_nm": 44}, "structure": {"cell": {"a": 3.062, "b": 3.134, "c": 8.28}, "sites": [["W", "1a", 0, 0, 0], ["W", "1b", 0, 0.5, 0.4886], ["Mo", "1c", 0.5, 0, 0.702], ["Mn", "1d", 0.5, 0.5, 0.2097], ["B", "1a", 0, 0, 0.2774], ["B", "1b", 0, 0.5, 0.792], ["B", "1c", 0.5, 0, 0.4005], ["B", "1d", 0.5, 0.5, 0.9179]], "relaxed_in": "r²SCAN", "starting_structure": "a calculated one, made by putting other elements into a structure from the Materials Project or the Crystallography Open Database and relaxing it with the learned potential PET-OMat"}, "ground_state": {"method": "r²SCAN", "program": "dft", "energy_above_hull_meV_per_atom": 8, "magnetic_order": "ferromagnetic"}, "notes_on_the_results": {"notes": ["The free electrons' plasma energy is 4.84 eV (5.6 along a, 4.3 along b and 4.4 along c). The plasmon is given for light polarised along a, where the crystal conducts best. That polarisation's ε₁ first rises through zero at 3.14 eV, but with an ε₂ of 9.8 that is too damped to count as a plasmon. That polarisation has no plasmon up to 24 eV.", "For light polarised along a, the ε₂ of the transitions between bands is already over 1 at 0.3 eV, the lowest energy that is looked at, so no onset is given.", "At 633 nm, depending on the polarisation, it reflects 55% along a, 59% along b and 57% along c, a contrast of 3 points by the unrounded values.", "The absorption of a small sphere of it in water has no strong, clear peak between 0.5 and 5 eV, but rises to 32 μm² per μm³ by 5 eV. The sphere's plasmon needs ε₁ near −3.5 and a small ε₂.", "From 2.11 eV to 3.13 eV, ε₁ is negative for one polarisation and positive for another, and that is the widest of several such stretches. But to count as hyperbolic it has to be larger in size than ε₂ in both, and no such range is 0.05 eV wide. Within that stretch it comes nearest at 2.97 eV, where ε is −1.7 + 11i along a, 2.6 + 17i along b and −0.66 + 15i along c."]}, "run_times": {"this_property": ["r²SCAN single point with independent-particle optics (8 atoms, 1,024 k-points, 85 bands, k·p interpolation between the k-points, spin-polarised): 64 s on 16 vCPUs (AMD EPYC)."]}}